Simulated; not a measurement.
{"material": "amorphous Si₄₉Mg₄₃Ti₈ oxynitride with 23% N", "family": "silicate, aluminate and oxynitride glasses", "design": {"Al": 0, "Mg": 43, "Sr": 0, "La": 0, "Y": 0, "Sc": 0, "Ta": 0, "Ti": 8, "nitrogen": 23}, "nominal_atomic_percent": {"Si": 20.35, "Mg": 17.86, "Ti": 3.32, "O": 45.02, "N": 13.45}, "method": "A learned potential (a NEP fitted to r²SCAN) cooled 16 melts of about 401 atoms from 3899 K at 7 K/ps in LAMMPS. Anions were kept from pairing in the melts, and any percentage of N in the name is of the anions. The densities and neighbours are the potential's, at 300 K, over the 16 that stayed amorphous. The mean coordination counts the anions around a cation, which lie within 2.7 Å of Mg, 2.1 Å of Si and 2.55 Å of Ti, or 0.1 Å more for nitrogen. The neighbours are counted in the same way. The rest are means over small cells, which the potential quenched faster. r²SCAN in the DFT code relaxed the atoms without spin, in a cell whose volume the potential had set, and HSE06 was run on the result. A gap lies between a cell's highest filled and lowest empty levels at Γ, so tail and defect states count. The formation energy is from the elements' crystals and O₂ and N₂ molecules, with no correction. The quench is many orders of magnitude faster than any real melt's, and the glass has no hydrogen or pores, so a deposited film may be denser or lighter. This composition may crystallise, unmix or lose nitrogen when it is really melted.", "check_against_measurements": {"summary": "This method's density was compared with 56 measurements on bulk silicate, aluminate and oxynitride glasses, of which 23 were new after the potential's last refit. It was 4% low on average and 11% low at worst, in the only glass with Ta, and a change between two glasses was off by 3.7% (root mean square). Only one glass had Ti, and every one with nitrogen also had Mg, Sr, Sc, Y or La. The number density is the same quantity over the known mean mass, so it has the same errors. No deposited film was compared, and nor was any gap, formation energy or coordination number.", "properties": {"density": {"bar": "met", "least_change_taken_as_resolved": "8%"}, "number density": {"bar": "met", "least_change_taken_as_resolved": "8%"}}}, "density_g_per_cm3": {"mean": 2.827, "standard_error": 0.007}, "atoms_per_nm3": {"mean": 82.131, "standard_error": 0.184}, "mean_coordination": {"mean": 4.433, "standard_error": 0.009}, "formation_energy_ev_per_atom": {"mean": -2.488, "standard_error": 0.011}, "r2scan_gap_ev": {"mean": 2.571, "standard_error": 0.147}, "hse06_gap_ev": {"mean": 3.729, "standard_error": 0.124}, "each_glass_density_g_per_cm3": [2.816, 2.84, 2.813, 2.815, 2.838, 2.807, 2.798, 2.808, 2.809, 2.87, 2.829, 2.817, 2.871, 2.884, 2.814, 2.809], "neighbours": {"Mg": {"O": {"number": 3.968, "distance_angstrom": 2.095}, "N": {"number": 0.85, "distance_angstrom": 2.212}}, "Si": {"O": {"number": 2.658, "distance_angstrom": 1.649}, "N": {"number": 1.345, "distance_angstrom": 1.718}}, "Ti": {"O": {"number": 3.46, "distance_angstrom": 1.962}, "N": {"number": 1.54, "distance_angstrom": 2.02}}}, "small_cells": {"asked": 6, "relaxed": 6, "with_hse06": 6, "whose_relaxation_ended_early": 0, "with_crystalline_order": 0}, "run_times": ["a learned potential's quench at 7 K/ps in LAMMPS, 4 melts to a run, 4 runs (400 to 402 atoms): 3,833 to 3,956 s each on 4 vCPUs (AMD EPYC).", "a learned potential's quench of 6 small cells in LAMMPS (77 atoms): 234 s on 4 vCPUs (AMD EPYC).", "r²SCAN relaxation, 6 runs (77 to 82 atoms): 15 to 92 s each on 16 vCPUs (AMD EPYC, Intel Xeon).", "r²SCAN single point, 6 runs (77 to 82 atoms): 7 to 18 s each on 16 vCPUs (Intel Xeon).", "HSE06 single point, 6 runs (77 to 82 atoms): 21 to 30 s each on 16 vCPUs (Intel Xeon)."]}